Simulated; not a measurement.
{"property": "core-level binding energies and their shifts (XPS)", "surface": "bare Si₀.₅Ge₀.₅(100), with buckled dimers (p(2×2))", "species": "MoO2Cl2 (dichlorodioxomolybdenum), adsorbed whole. 1 of its O is bonded to 1 Si of the surface; its Mo is bonded to 1 Ge of the surface; 1 of its Cl is bonded to 1 Si of the surface.", "structure_from": "r²SCAN+rVV10 in our DFT code relaxed it, after a search with a learned potential. It's the lowest structure found in which the adsorbate stays whole, but the search also met a lower product of a reaction. In that functional it lies at -2.28 eV from the clean slab and the free adsorbate.", "series": ["Core levels after adsorption of compounds of Mo on bare Si₀.₅Ge₀.₅(100), with buckled dimers (p(2×2)), changing the ligands", "Core levels after adsorption of MoO2Cl2 on the bare (100) faces of group IV, changing the crystal", "Core levels after adsorption of MoO2Cl2 on Si₀.₅Ge₀.₅(100), changing how the surface is ended"], "slab": "The slab was cut from the bulk crystal, with 7 atomic layers and an H-capped back. The lowest 2 layers and their H are held. Here its cell has 28 Si, 28 Ge, 16 H, Mo, 2 O and 2 Cl in all, on 1.22 nm², which makes 0.82 of the added species per nm². The alloy is one random arrangement, with each layer half Ge and every dimer Si–Ge, whereas Ge gathers at a real face.", "definition": "A binding energy is the energy that takes one electron out of that atom's core shell, with the other electrons relaxed and the nuclei held, as in the main line of an X-ray photoelectron spectrum (XPS). It counts from the clean face's vacuum level, with the substrate's own lines held where they are on the clean face, as spectra are aligned in practice. A measured spectrum counts from the sample's Fermi level, and so lies several eV lower, so it's the distances between the lines here, the substrate's included, that compare with one. A shift is this line less the other, so that a positive one is a higher binding energy. Its initial-state part is the change in the depth of the shell's Kohn–Sham level without a hole, and its final-state part is the rest, which is negative where the hole is better screened. Satellites, multiplets and vibrations are left out.", "method": "Plane-wave PAW DFT in VASP 6.6.1, in r²SCAN, HSE06 and PBEsol, all on that one structure, with a cutoff of 450 eV, real-space projectors, Gaussian smearing of 0.05 eV, a shifted 2×2 mesh, and the Coulomb kernel cut off across the vacuum. The PAW files are Si_GW, Ge_d, H, Mo_sv, O and Cl_GW. Each energy is the difference of two self-consistent total energies, with and without the hole (ΔSCF). The hole is spherical and has no spin, and the rest of the core is frozen. The runs have no spin. The electron leaves the slab. Our own classical correction turns the thin slab, with a hole in every cell, into a thick solid with one hole. It treats the hole as a charge in a layered dielectric (after Komsa and Pasquarello, Phys. Rev. Lett. 110, 095505, 2013), whose permittivity is the slab's own answer to a field in r²SCAN. With a hole the bands' fillings are held, with few or no empty bands, so VASP's warnings of too few bands and of their order are expected. The energy is minimised until a step gains under 3 meV, or for at most 16 steps (twice, if those still gain over 30), in PBEsol from the ground state's orbitals, and then in each other functional from the last one's. That aims at the state which grows out of the ground state, though where the hole pulls an empty level down, electrons can drift into it. Ge's 3d shell is in the valence, so a hole in its 3p shell stands in for one in 3d. HSE06 took one point of that mesh, plus r²SCAN's change from there to the whole mesh. Charges are Bader's, from critic2, and count the hole's own. They're only a rough guide to a shift, since a hole makes its atom's basin swell, and the border between two atoms of one element moves easily. So a species' gain of Bader electrons overstates what the hole draws from the slab, most of all where its atom is bonded to the surface. A bond here is a distance within about 0.4 Å of the sum of two covalent radii.", "scale": "", "known_errors": "Our lab check was on bare and ended faces of Si, Ge, diamond and SiC, small organic molecules on Si and Ge, and bare III–V faces. r²SCAN missed 31 measured shifts between two lines of one element in one sample by 0.12 eV on average, or 25% of their mean size (HSE06 by 0.12 eV and PBEsol by 0.14 eV), and by 0.6 at most, and had the right sign in 24 of the 25 of 0.2 eV or more. It missed 6 distances between lines of unlike elements by 0.17 eV on average, or 0.06% (HSE06 by 0.16 eV and PBEsol by 0.24 eV), and by 0.3 at most. In a change of those from one species or surface to another it missed by 0.23 eV, or 25% of the changes' mean size. That met our own marks. It had no case like this one, with such a species on this sort of substrate, so these values' errors may be larger. A transition metal's own line in a compound is less sure: r²SCAN missed 6 measured shifts of Ti, Cr, Fe and Co between gases by 0.45 eV on average, or 18% (HSE06 by 0.30 eV). The scale of Mo is set in a metallic crystal, and carries over to other materials less well. On such scales r²SCAN's binding energies of gases were off from measurements by -0.1 to +0.1 eV for Sn, -1.2 to -0.3 eV for Ti, -1.1 to -0.3 eV for Cr, +0.3 to +0.4 eV for Fe and +0.2 to +0.9 eV for Co (at most 0.3%), and no other element was tested. A distance between such a line and another element's has that error too, and shifts between like compounds should be surer. On the molecules by which we chose the PAW files, r²SCAN's shifts differed on average from those of all-electron PySCF, whose whole core relaxes, by 0.17 eV for Mo (3%; 4 molecules; 0.04 eV in the final-state part alone), 0.09 eV for Cl (3%; 7 molecules; 0.03 eV in the final-state part alone), 0.03 eV for O (2%; 8 molecules; 0.05 eV in the final-state part alone), 0.18 eV for Si (7%; 6 molecules; 0.11 eV in the final-state part alone) and 0.04 eV for Ge (1%; 5 molecules; 0.10 eV in the final-state part alone). In tests on a few insulators and semiconductors, a line moved by 0.03 eV on average and 0.16 at most with the holes twice as far apart, at the same coverage (21 holes, in PBEsol); by 0.03 eV on average and 0.10 at most with a thicker slab (9 holes, in PBEsol); by 0.01 eV on average and 0.08 at most with a finer k-mesh (15 holes, in PBEsol); by 0.03 eV on average and 0.13 at most with a cutoff of 600 eV and exact projectors (9 holes, in r²SCAN). Between our thin slabs of one compound, the distance of the substrate's own lines from each other varies by up to about 0.4 eV (0.7 in SrTiO₃). No shift of a surface species from a free molecule was checked against measurements, and such a one also has the error of the face's vacuum level. The lines are for this coverage, and include the field of the species in the other cells. In three PBEsol tests outside metals, a quarter of the coverage moved a line by 0.14 to 0.37 eV, or 14 to 27% of the species' change to the vacuum level. A line also depends on its structure: bonds 0.02 Å shorter moved one molecule's Hf 4f by 0.22 eV.", "substrate": {"about": "Its own lines are of a hole on one atom near the clean slab's middle, which is only 4 Å under its outermost atoms, moved by their initial-state shifts to the mean of that element's atoms there.", "binding_energy_eV": {"Si 2p3/2": {"r²SCAN": 104.21, "HSE06": 104.23, "PBEsol": 104.29}, "Ge 3d5/2": {"r²SCAN": 33.92, "HSE06": 33.94, "PBEsol": 33.93}}, "standard_deviation_of_those_atoms'_levels_in_r²SCAN_eV": {"Si": 0.13, "Ge": 0.08}, "electronic_permittivity_in_the_slab's_middle_in_r²SCAN": 15.0, "change_of_the_vacuum_level_from_the_clean_face's_in_r²SCAN_eV": 0.21}, "lines": [{"line": "Mo 3d5/2", "atom": "Mo1", "which_is": "Mo in MoO2Cl2, bonded to 2 O and 2 Cl, and to Ge of the surface", "atoms_like_it_with_itself": 1, "bond_lengths_ang": {"O": [1.66, 1.84], "Cl": [2.29, 2.56], "surface Ge": [2.73]}, "height_over_the_clean_face's_outermost_heavy_atom_ang": 1.9, "doubt": "Its energy was slow to settle, probably as electrons drifted into a level that the hole pulls down. So every functional's value may include some or all of that transfer, and a measured line may be split, or lie higher. ", "binding_energy_eV": {"r²SCAN": 235.45, "HSE06": 235.99, "PBEsol": 235.02}, "shifts": [{"from": "free MoO2Cl2's Mo bonded to 2 O and 2 Cl", "eV": {"r²SCAN": -4.16, "HSE06": -4.29, "PBEsol": -4.12}, "initial-state_part_in_r²SCAN_eV": -0.42, "final-state_part_in_r²SCAN_eV": -3.74}], "in_r²SCAN": {"bader_charge_without_and_with_the_hole_e": [2.09, 1.7], "species'_gain_of_bader_electrons_with_the_hole": 0.88, "correction_for_the_hole's_images_already_included_eV": 2.31}}, {"line": "Cl 2p3/2", "atom": "Cl2", "which_is": "Cl in MoO2Cl2, bonded to Mo, and to Si of the surface", "atoms_like_it_with_itself": 1, "bond_lengths_ang": {"Mo": [2.56], "surface Si": [2.28]}, "height_over_the_clean_face's_outermost_heavy_atom_ang": 1.6, "doubt": "Its energy was slow to settle, probably as electrons drifted into a level that the hole pulls down. So every functional's value may include some or all of that transfer, and a measured line may be split, or lie higher. ", "binding_energy_eV": {"r²SCAN": 204.54, "HSE06": 204.55, "PBEsol": 204.44}, "shifts": [{"from": "free MoO2Cl2's Cl bonded to Mo", "eV": {"r²SCAN": -2.01, "HSE06": -2.04, "PBEsol": -2.13}, "initial-state_part_in_r²SCAN_eV": 0.38, "final-state_part_in_r²SCAN_eV": -2.39}], "in_r²SCAN": {"bader_charge_without_and_with_the_hole_e": [-0.65, -0.04], "species'_gain_of_bader_electrons_with_the_hole": 0.33, "correction_for_the_hole's_images_already_included_eV": 2.49}}, {"line": "O 1s", "atom": "O3", "which_is": "O in MoO2Cl2, bonded to Mo, and to Si of the surface", "atoms_like_it_with_itself": 1, "bond_lengths_ang": {"Mo": [1.84], "surface Si": [1.73]}, "height_over_the_clean_face's_outermost_heavy_atom_ang": 1.0, "doubt": "Its energy was slow to settle, probably as electrons drifted into a level that the hole pulls down. So every functional's value may include some or all of that transfer, and a measured line may be split, or lie higher. ", "binding_energy_eV": {"r²SCAN": 536.05, "HSE06": 536.01, "PBEsol": 536.05}, "shifts": [{"from": "free MoO2Cl2's O bonded to Mo", "eV": {"r²SCAN": -2.35, "HSE06": -2.43, "PBEsol": -2.41}, "initial-state_part_in_r²SCAN_eV": 0.11, "final-state_part_in_r²SCAN_eV": -2.46}], "in_r²SCAN": {"bader_charge_without_and_with_the_hole_e": [-1.24, -0.82], "species'_gain_of_bader_electrons_with_the_hole": 0.47, "correction_for_the_hole's_images_already_included_eV": 2.37}}, {"line": "Cl 2p3/2", "atom": "Cl4", "which_is": "Cl in MoO2Cl2, bonded to Mo", "atoms_like_it_with_itself": 1, "bond_lengths_ang": {"Mo": [2.29]}, "height_over_the_clean_face's_outermost_heavy_atom_ang": 3.6, "doubt": "Its energy was slow to settle, probably as electrons drifted into a level that the hole pulls down. So every functional's value may include some or all of that transfer, and a measured line may be split, or lie higher. ", "binding_energy_eV": {"r²SCAN": 203.39, "HSE06": 203.38, "PBEsol": 203.37}, "shifts": [{"from": "free MoO2Cl2's Cl bonded to Mo", "eV": {"r²SCAN": -3.16, "HSE06": -3.21, "PBEsol": -3.2}, "initial-state_part_in_r²SCAN_eV": -0.76, "final-state_part_in_r²SCAN_eV": -2.4}], "in_r²SCAN": {"bader_charge_without_and_with_the_hole_e": [-0.48, 0.09], "species'_gain_of_bader_electrons_with_the_hole": 0.55, "correction_for_the_hole's_images_already_included_eV": 2.75}}, {"line": "O 1s", "atom": "O5", "which_is": "O in MoO2Cl2, bonded to Mo", "atoms_like_it_with_itself": 1, "bond_lengths_ang": {"Mo": [1.66]}, "height_over_the_clean_face's_outermost_heavy_atom_ang": 2.6, "doubt": "Its energy was slow to settle, probably as electrons drifted into a level that the hole pulls down. So every functional's value may include some or all of that transfer, and a measured line may be split, or lie higher. ", "binding_energy_eV": {"r²SCAN": 535.99, "HSE06": 536.07, "PBEsol": 536.0}, "shifts": [{"from": "free MoO2Cl2's O bonded to Mo", "eV": {"r²SCAN": -2.4, "HSE06": -2.37, "PBEsol": -2.47}, "initial-state_part_in_r²SCAN_eV": 0.35, "final-state_part_in_r²SCAN_eV": -2.75}], "in_r²SCAN": {"bader_charge_without_and_with_the_hole_e": [-0.73, -0.51], "species'_gain_of_bader_electrons_with_the_hole": 0.63, "correction_for_the_hole's_images_already_included_eV": 2.47}}, {"line": "Si 2p3/2", "atom": "Si6", "which_is": "surface Si bonded to Si and 2 Ge, and to Cl of the species", "atoms_like_it_with_itself": 1, "bond_lengths_ang": {"Si": [2.36], "Ge": [2.4, 2.4], "species Cl": [2.28]}, "height_over_the_clean_face's_outermost_heavy_atom_ang": -0.7, "binding_energy_eV": {"r²SCAN": 104.9, "HSE06": 105.02, "PBEsol": 104.89}, "shifts": [{"from": "the substrate's own line", "eV": {"r²SCAN": 0.69, "HSE06": 0.8, "PBEsol": 0.6}, "initial-state_part_in_r²SCAN_eV": 0.66, "final-state_part_in_r²SCAN_eV": 0.03}], "in_r²SCAN": {"bader_charge_without_and_with_the_hole_e": [0.4, -0.36], "correction_for_the_hole's_images_already_included_eV": 2.34}}, {"line": "Ge 3d5/2", "atom": "Ge7", "which_is": "surface Ge bonded to Si and 2 Ge, and to Mo of the species", "atoms_like_it_with_itself": 1, "bond_lengths_ang": {"Si": [2.4], "Ge": [2.46, 2.48], "species Mo": [2.73]}, "height_over_the_clean_face's_outermost_heavy_atom_ang": -0.5, "binding_energy_eV": {"r²SCAN": 33.86, "HSE06": 34.01, "PBEsol": 33.85}, "shifts": [{"from": "the substrate's own line", "eV": {"r²SCAN": -0.06, "HSE06": 0.07, "PBEsol": -0.08}, "initial-state_part_in_r²SCAN_eV": 0.09, "final-state_part_in_r²SCAN_eV": -0.15}], "in_r²SCAN": {"bader_charge_without_and_with_the_hole_e": [-0.12, -0.56], "correction_for_the_hole's_images_already_included_eV": 2.38}}, {"line": "Si 2p3/2", "atom": "Si8", "which_is": "surface Si bonded to 3 Ge, and to O of the species", "atoms_like_it_with_itself": 1, "bond_lengths_ang": {"Ge": [2.41, 2.45, 2.5], "species O": [1.73]}, "height_over_the_clean_face's_outermost_heavy_atom_ang": -0.5, "binding_energy_eV": {"r²SCAN": 104.95, "HSE06": 104.98, "PBEsol": 104.97}, "shifts": [{"from": "the substrate's own line", "eV": {"r²SCAN": 0.74, "HSE06": 0.76, "PBEsol": 0.68}, "initial-state_part_in_r²SCAN_eV": 0.66, "final-state_part_in_r²SCAN_eV": 0.08}], "in_r²SCAN": {"bader_charge_without_and_with_the_hole_e": [0.86, 0.28], "correction_for_the_hole's_images_already_included_eV": 2.34}}], "agreement_of_the_functionals": {"shifts_whose_sign_they_agree_on": 7, "shifts_whose_sign_they_disagree_on": 0, "other_shifts_within_0.1_eV_of_zero_in_one_or_more": 1, "their_mean_span": "0.12 eV, or 6% of the shifts' mean size"}, "clean_face's_top_atoms'_binding_energies_in_r²SCAN_eV": ["Ge bonded to Si and 2 Ge, 0.0 Å deep: 33.40", "Si bonded to 3 Ge, 0.9 Å deep: 104.36", "Ge bonded to 2 Si and Ge, 0.0 Å deep: 33.38", "Ge bonded to 3 Si, 0.1 Å deep: 33.32", "Si bonded to Si and 2 Ge, 0.9 Å deep: 104.31", "Si bonded to 2 Si and Ge, 0.9 Å deep: 104.28", "Ge bonded to Si and 3 Ge, 1.5 Å deep: 33.81", "Si bonded to Si and 3 Ge, 1.6 Å deep: 104.17"], "structure": {"about": "In Å, with z along the outward normal. The atoms with lines are numbered, and the rest of the species and the slab's nearest atoms follow.", "cell_ang": [[11.067, 0.0, 0.0], [0.0, 11.067, 0.0], [0.0, 0.0, 24.0]], "atoms": ["Mo1 0.00 0.00 0.00", "Cl2 -2.45 0.67 -0.31", "O3 1.48 0.59 -0.91", "Cl4 -0.27 1.52 1.69", "O5 0.30 -1.46 0.74", "Si6 -2.63 0.51 -2.57", "Ge7 -0.83 -1.07 -2.37", "Si8 1.61 1.58 -2.33", "Si -1.66 2.41 -3.58", "Ge -4.61 -0.55 -3.40", "Ge 0.98 -0.23 -3.80", "Ge 3.67 2.47 -3.31", "Ge -1.80 -3.10 -3.41", "Ge -0.10 3.34 -1.92", "Ge -3.17 -1.73 -5.01", "Si -0.48 1.08 -5.15", "Ge 2.37 3.75 -4.97"]}, "run_times": ["the ground state of a slab in VASP, in PBEsol and then r²SCAN, with its answer to a field (77 atoms): 2,448 s on 16 vCPUs (AMD EPYC).", "the ground state of a slab in VASP, in PBEsol and then r²SCAN and then HSE06 (77 atoms): 1,181 s on 16 vCPUs (AMD EPYC).", "a core hole of a slab in VASP, in PBEsol and then r²SCAN, 8 runs (77 atoms): 350 to 708 s each on 16 vCPUs (AMD EPYC, Intel Xeon).", "a core hole of a slab in VASP, in PBEsol and then r²SCAN and then HSE06, 8 runs (77 atoms): 823 to 1,271 s each on 16 vCPUs (AMD EPYC, Intel Xeon)."]}